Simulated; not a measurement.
{"formula": "Sr2CuFeO3S", "space_group": "P4/nmm", "property": "surface energy and band edges", "of": {"face": "(1 0 0)", "termination": "Sr2CuFeO3S, with Sr2CuFeO3S at 1.94 Å beneath it as cut"}, "method": {"name": "r²SCAN on a slab", "program": "dft", "known_error": "Magnets with a gap are untested, and on ten faces of other crystals ionisation energies were on average 0.8 eV too low in r²SCAN and 0.4 eV off in HSE06, and up to 1.7 and 1.1 too low."}, "notes": ["The slab was started in the crystal's magnetic order, and no other was tried at the face.", "The band edges are the crystal's own, and leave out the face's states in the gap.", "The moments are sizes, for each element's outermost atoms, however deep those lie. Each is within a sphere whose radius is about 0.4 of its atom's shortest bond, so a change in that bond at the face changes the value by that alone.", "The slab's atoms weren't shaken in DFT, so any distortion that orders the orbitals at the face may have been missed. In our tests with a U on six faces whose ions have a choice of orbitals, shaking lowered two surface energies, by 12 and 23%.", "The slab is bare and stoichiometric. A learned potential (PET-OMat) chose its cut and starting positions, from which r²SCAN relaxed it, with its middle held. A reconstruction may have been missed.", "The remaining notes are on the crystal's structure and ground state.", "r²SCAN can choose the wrong magnetic order, or give one to a crystal that really has none."], "caution": "The crystal's structure or ground state is in some doubt; see the notes after the results.", "values": {"surface_energy_J_per_m2": 0.96, "ionisation_energy_eV": 3.46, "electron_affinity_eV": 2.47, "gap_at_face_eV": 0.62, "filled_surface_states_above_valence_top_eV": 0.26, "empty_surface_states_below_conduction_bottom_eV": 0.11, "tensile_surface_stress_averaged_over_directions_N_per_m": 0.9, "outer_atoms_move_out_from_slab_middle_A": {"Sr": {"least": -0.22, "greatest": -0.1}, "Cu": -0.39, "Fe": -0.06, "O": {"least": -0.39, "greatest": 0.12}, "S": 0.13}, "moment_within_spheres_of_topmost_atoms_μB": {"Fe": 3.54}, "their_moment_within_spheres_in_the_crystal_μB": {"Fe": 3.61}}, "structure": {"origin_choice": 2, "cell": {"a": 3.883, "c": 15.69}, "sites": [["Sr", "2c", 0.25, 0.25, 0.1842], ["Sr", "2c", 0.25, 0.25, 0.4118], ["Cu", "2a", 0.75, 0.25, 0], ["Fe", "2c", 0.25, 0.25, 0.6897], ["O", "2c", 0.25, 0.25, 0.5687], ["O", "4f", 0.75, 0.25, 0.2884], ["S", "2c", 0.25, 0.25, 0.9102]], "relaxed_in": "r²SCAN", "starting_structure": "a calculated one from the Materials Project", "slab": {"atoms": 160, "thickness_A": 19.4, "surface_cell": {"a": 7.77, "b": 15.69, "gamma": 90.0}}}, "ground_state": {"method": "r²SCAN", "program": "dft", "energy_above_hull_meV_per_atom": 0, "magnetic_order": "antiferromagnetic"}, "notes_on_the_results": {"notes": ["A calculation of the band edges in HSE06 failed.", "The cut breaks 13.1 Sr–O (2.54 to 2.76 Å), 6.6 Sr–S (3.12 Å), 3.3 Cu–Cu (2.75 Å), 3.3 Cu–S (2.40 Å) and 3.3 Fe–O (1.97 Å) bonds per nm², for the two new faces together.", "The remaining notes are on the crystal's structure and ground state.", "Without a U, the gap in r²SCAN of a compound with moments on an open d shell can be several times too narrow."]}, "run_times": {"this_property": ["The learned potential PET-OMat, first guess at the structure, which DFT may not use (32 atoms): 8 s on 4 vCPUs (Intel Xeon).", "The learned potential PET-OMat, screening and relaxations of candidate slabs, 4 runs: from 65 s (at most 96 atoms, 1 face) to 7.7 min (at most 200 atoms, 8 faces) on 16 vCPUs, summing to 13 min.", "r²SCAN relaxation in a fixed cell, 8 runs (spin-polarised, cell with vacuum): from 57 s (32 atoms, 25 k-points, 4 steps) to 6.8 min (160 atoms, 6 k-points, 5 steps) on 16 vCPUs (AMD EPYC), summing to 28 min.", "r²SCAN single point, 13 runs (spin-polarised): from 43 s (32 atoms, 108 k-points) to 8.1 min (160 atoms, 8 k-points, cell with vacuum) on 16 vCPUs, summing to 37 min.", "r²SCAN single point, 2 runs (32 atoms, 9 k-points, spin-polarised, cell with vacuum): 34 to 81 s each on 4 vCPUs (AMD EPYC).", "r²SCAN single point with band energies, 5 runs (spin-polarised): from 26 s (32 atoms, 36 k-points, bands at 1 k-point) to 19 min (160 atoms, 8 k-points, bands at 17 k-points, cell with vacuum) on 16 vCPUs (AMD EPYC), summing to 44 min.", "r²SCAN single point with band energies (32 atoms, 16 k-points, bands at 1 k-point, spin-polarised): 51 s on 4 vCPUs (AMD EPYC).", "HSE06 single point with band energies (32 atoms, 16 k-points, bands at 2 k-points, spin-polarised): 1.9 min on 16 vCPUs (AMD EPYC).", "HSE06 single point, 2 runs (32 atoms, 9 k-points, spin-polarised, cell with vacuum): 26 to 30 min each on 16 vCPUs (AMD EPYC).", "HSE06 single point, out of memory, 2 runs (96 atoms, spin-polarised, cell with vacuum): 12 s (3 k-points) and 49 s (6 k-points) on 16 vCPUs (AMD EPYC).", "Together these used 48 vCPU-hours.", "These runs were for 4 cuts of its faces together."]}}